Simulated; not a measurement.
{"formula": "KCuAm2Se4", "space_group": "Cmcm", "property": "electric field gradients and quadrupole couplings", "method": {"name": "r²SCAN+rVV10", "program": "dft", "known_error": "In our tests on 74 crystals, none a known magnet or with a U, 83 quadrupole couplings lay typically 10% from the measured ones, but small ones can be far off, and in four salts with nearly degenerate d orbitals Fe's Mössbauer splittings were mostly 1.6 to 3 times too large."}, "notes": ["The gradients are for atoms at rest. Vzz is the tensor's principal value of largest size. A coupling is the size of eQVzz/h, for the isotope's tabulated quadrupole moment Q (Stone, IAEA, INDC(NDS)-0833, 2021). A site's number counts its element's sites in the structure's order.", "Spin–orbit coupling is left out, which can move the gradients at and beside Am. In our tests it moved some heavy elements' by next to nothing, and Bi's in Bi₂Se₃ by over half.", "The gradients are those of the magnetic state, whose order, uneven filling of the orbitals or slight distortion can give a site a gradient or an asymmetry that the structure's symmetry forbids. Where it makes a site's atoms differ, the largest is given. An NQR line leaves out the hyperfine field of that order, which would split it.", "The remaining notes are on the crystal's structure and ground state.", "Nearly all the compounds of Am from which the hull is built are copies of like elements' compounds, so a missing competing phase is likelier than usual.", "A partly filled 5f shell has several states in r²SCAN, and a calculation can end in one that is up to 0.1 eV per atom above the lowest, with another gap and another ranking of the magnetic orders. In our tests against measurement, r²SCAN bound trivalent americium too weakly, by about 0.8 eV for each Am atom, and tetravalent by 0.4. So it can make americium divalent where it really isn't.", "The ground state's moments on americium are the spins alone, without the orbital moments that spin–orbit coupling brings. In trivalent americium, the usual kind, the orbital moment cancels the spin, so americium may really have no moment.", "r²SCAN puts the filled 5f levels of americium too high and the empty ones too low, which can close a gap, and then makes its magnetic order unreliable.", "r²SCAN+rVV10 can give a metal moments that are too large, or that the real one lacks, and can choose the wrong order."], "caution": "Some of these results are doubtful; see the notes after them.", "structure": {"cell": {"a": 4.162, "b": 14.169, "c": 14.31}, "sites": [["K", "4c", 0, 0.1087, 0.25], ["Cu", "4c", 0, 0.8404, 0.25], ["Am", "8f", 0, 0.3657, 0.0604], ["Se", "4a", 0, 0, 0], ["Se", "4c", 0, 0.4322, 0.25], ["Se", "8f", 0, 0.2646, 0.6157]], "relaxed_in": "r²SCAN+rVV10", "starting_structure": "a guess, made by putting other elements into another crystal's structure, with its cell estimated from like compounds, by learned potentials and a fit to DFT's volumes"}, "values": {"sites": {"K": {"Vzz_1e21_V_per_m2": 0.43, "asymmetry": 0.28, "isotope": "39K", "quadrupole_coupling_size_MHz": 0.624, "highest_NQR_line_MHz": 0.316}, "Cu": {"Vzz_1e21_V_per_m2": 1.62, "asymmetry": 0.89, "Vzz_axis": "along c", "isotope": "63Cu", "quadrupole_coupling_size_MHz": 8.61, "highest_NQR_line_MHz": 4.84}, "Am": {"Vzz_1e21_V_per_m2": null}, "Se1": {"Vzz_1e21_V_per_m2": -2.66, "asymmetry": 0.06}, "Se2": {"Vzz_1e21_V_per_m2": 10.6, "asymmetry": 0.5}, "Se3": {"Vzz_1e21_V_per_m2": 9.08, "asymmetry": 0.14}}}, "ground_state": {"method": "r²SCAN+rVV10", "program": "dft", "energy_above_hull_meV_per_atom": 0, "magnetic_order": "ferromagnetic"}, "notes_on_the_results": {"notes": ["In 10²¹ V/m², Vzz comes out as +5.36 (asymmetry 0.65) at Am. That isn't given as a value, since the f shell may be partly filled, and this calculation can't be relied on for which of its orbitals are filled.", "By Löwdin's projections, Cu's d orbitals hold 9.74 electrons, and dxy + dx²−y² − (dxz + dyz)/2 − dz² is +0.03, with z along the axis of Vzz. These counts move charge from anions to cations, so they compare only between sites with like neighbours, and to about 0.03 electron. A positive imbalance makes Vzz more positive, but uneven p orbitals, which aren't counted, often outweigh it.", "At K, Se1, Se2 and Se3, a coarser mesh of k-points may change the gradient by up to a quarter, or by 0.04 × 10²¹ V/m² where it is small.", "Where the asymmetry is near 1, Vzz's sign and axis say little.", "The remaining notes are on the crystal's structure and ground state.", "Spin–orbit coupling takes the ground state's density of states at the Fermi level from 0.64 to 0.89 per eV per atom. So large a change may come from a sharp peak, and is then unreliable."]}, "run_times": {"this_property": ["r²SCAN+rVV10 single point with electric field gradients, 2 runs (16 atoms, spin-polarised): 2.8 min (240 k-points) and 5.3 min (450 k-points) on 16 vCPUs (Intel Xeon).", "r²SCAN+rVV10 single point (16 atoms, 240 k-points, spin-polarised): 2.3 min on 16 vCPUs (Intel Xeon).", "Together these used 2.8 vCPU-hours."]}}